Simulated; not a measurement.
{"formula": "AgHg2PO4", "space_group": "Pbam", "property": "band gap", "method": {"name": "HSE06, without phonons or spin–orbit coupling, but for the values that name the coupling", "program": "dft", "known_error": "In our tests on 80 compounds of Cu or Ag, HSE06 missed the measured gap by 0.35 eV on average, and was usually too narrow."}, "notes": ["The change that spin–orbit coupling makes to the gap is from HSE06 made self-consistent with it.", "Coordinates of k are in the reciprocal axes of the conventional cell."], "values": {"band_gap_eV": 2.35, "gap_type": "direct", "valence_top_at": "zone-boundary point k = (0, 0, 0.5)", "conduction_bottom_at": "zone-boundary point k = (0, 0, 0.5)", "least_direct_gap_eV": 2.35, "band_gap_with_spin_orbit_eV": 2.37, "least_direct_gap_with_spin_orbit_eV": 2.37}, "structure": {"cell": {"a": 8.658, "b": 9.295, "c": 6.216}, "sites": [["Ag", "4g", 0.0292, 0.1492, 0], ["Hg", "8i", 0.247, 0.9687, 0.2119], ["P", "4h", 0.0429, 0.7147, 0.5], ["O", "4h", 0.119, 0.8653, 0.5], ["O", "4h", 0.1692, 0.595, 0.5], ["O", "8i", 0.0513, 0.301, 0.2912]], "relaxed_in": "r²SCAN", "starting_structure": "a measured one from the Crystallography Open Database"}, "ground_state": {"method": "r²SCAN", "program": "dft", "energy_above_hull_meV_per_atom": 0, "band_gap_eV": 1.64, "band_gap_with_spin_orbit_eV": 1.66, "magnetic_order": "none"}, "run_times": {"this_property": ["HSE06 single point with band energies (32 atoms, 24 k-points, bands at 2 k-points): 30 s on 32 vCPUs (AMD EPYC).", "HSE06 single point with band energies (32 atoms, 12 k-points, bands at 1 k-point): 26 s on 16 vCPUs (AMD EPYC).", "HSE06+SOC single point with band energies (32 atoms, 12 k-points, bands at 1 k-point): 1.9 min on 32 vCPUs (AMD EPYC).", "Together these used 83 vCPU-minutes."]}}